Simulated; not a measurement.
{"formula": "Pr2Br5", "space_group": "P2_1/m", "property": "relaxed structure and formation energy", "method": {"name": "r²SCAN+rVV10", "program": "our DFT code", "known_error": "On compounds with a large volume per atom in our tests, it missed measured formation enthalpies by 0.06 eV per atom and volumes by 1.7% on average. Its competing phases and elements may have used any of our builds. Put on one zero, their energies agreed within 0.13 meV per atom in nine of ten, but about one magnetic run in fifty ended in another state."}, "notes": ["The hull is built from a list of measured and predicted phases of these elements, in the same method. Most of those were relaxed by a learned potential and then loosely by DFT, which in a few left the potential's cell as it was.", "A label such as Pr1 counts that element's sites, in the structure's order.", "The formation energy is relative to double hcp Pr and solid Br₂.", "Our list of phases has no other structure of this formula, so none was compared.", "Pr is calculated as trivalent, with its 4f electrons held in the core, so their moment and levels are left out. Its PAW file is pslibrary's, regenerated with an added f projector that was set by agreement with VASP.", "Holding 4f in the core leaves false steps in formation energy from one lanthanide to the next. The energy above the hull mostly cancels these steps. A frozen 4f shell overstates the lanthanides' contraction. In our r²SCAN tests against measured cells, insulators' volumes were typically 2% too large with Pr or Nd and 1 to 2% too small with Dy to Tm, against 0.5% too large with Y, La or Lu.", "Its gap is called direct or indirect in the zone of the magnetic cell, which is twice as large as the crystal's primitive cell and folds its bands.", "r²SCAN+rVV10 can choose the wrong magnetic order, or give one to a crystal that really has none."], "caution": "Some of these results are doubtful; see the notes after them.", "structure": {"cell": {"a": 7.809, "b": 4.186, "c": 13.334, "beta": 91.17}, "sites": [["Pr", "2e", 0.0754, 0.25, 0.3404], ["Pr", "2e", 0.576, 0.25, 0.8387], ["Br", "2e", 0.149, 0.25, 0.1187], ["Br", "2e", 0.1711, 0.25, 0.7291], ["Br", "2e", 0.4568, 0.25, 0.3236], ["Br", "2e", 0.6509, 0.25, 0.0695], ["Br", "2e", 0.8072, 0.25, 0.51]], "relaxed_in": "r²SCAN+rVV10", "before_relaxation": {"source": "a calculated one from the Materials Project", "space_group": "P2_1/m", "cell": {"a": 7.937, "b": 4.205, "c": 13.497, "beta": 90.31}, "sites": [["Pr", "2e", 0.0762, 0.25, 0.341], ["Pr", "2e", 0.5794, 0.25, 0.8403], ["Br", "2e", 0.1507, 0.25, 0.1206], ["Br", "2e", 0.1649, 0.25, 0.7268], ["Br", "2e", 0.4536, 0.25, 0.3199], ["Br", "2e", 0.6473, 0.25, 0.0699], ["Br", "2e", 0.8097, 0.25, 0.5114]]}}, "values": {"formation_energy_eV_per_atom": -2.112, "energy_above_hull_meV_per_atom": 0, "band_gap_eV": 0.59, "gap_is_direct": false, "least_direct_gap_eV": 0.74, "density_g_per_cm3": 5.19, "volume_Å3_per_atom": 31.13, "magnetic_order_without_4f_moments": "antiferromagnetic", "kind_of_order_is_decided_in_this_method": false, "net_moment_without_4f_moments_μB_per_formula_unit": 0.0, "dimensions_of_bonding": 3, "is_polar": false, "nearest_neighbours_Å": {"Pr–Br": 2.98}, "neighbours": {"Pr1": "7 Br at 2.98 to 3.11 Å", "Pr2": "8 Br at 3.02 to 3.46 Å", "Br1, Br4 and Br5": "3 Pr at 3.02 to 3.12 Å", "Br2": "3 Pr (2 at 2.98 and 1 at 3.46 Å, the nearest two 89° apart)", "Br3": "3 Pr (1 at 2.99 and 2 at 3.02 Å)"}, "lowest_mixture_of_other_formulas": [{"formula": "PrBr3", "space_group": "P6_3/m", "share_of_atoms": 0.571, "formation_energy_eV_per_atom": -2.19, "structure_is_from": "the Materials Project"}, {"formula": "PrBr2", "space_group": "P6_3/mmc", "share_of_atoms": 0.429, "formation_energy_eV_per_atom": -1.976, "structure_is_by_analogy": true}], "energy_above_that_mixture_meV_per_atom": -13}, "notes_on_the_results": {"notes": ["DFT reaches this structure both by itself and after a learned potential has taken the relaxation's first steps. No distortion of lower symmetry was looked for, except any that an order of spins or orbitals brings, so the crystal may be unstable against one.", "Its only moments lie outside the 4f shells of Pr. The real crystal's order would be set by the 4f moments, which are left out.", "Through its 7 Br, Pr1 shares edges with 6 Pr, and corners with 2 Pr. Through its 8 Br, Pr2 shares faces with 2 Pr, edges with 4 Pr, and corners with 2 Pr.", "The strongest bonds, judged by their lengths, form a three-dimensional network, which would be layers without the Pr–Br bonds of 3.46 Å or more.", "The magnetic order is undecided, since the lowest states are too close to rank with confidence.", "The gap depends on the order: in r²SCAN+rVV10 and on the same k-points, another state, with a net moment of 1.0 μB per formula unit, has a gap that is 0.24 eV narrower.", "Where a spin is spread over several atoms, as here, the gap in r²SCAN+rVV10 was typically about half of HSE06's in our tests."]}, "run_times": {"relaxation_and_ground_state": ["Our DFT code, r²SCAN+rVV10 single point, 3 runs (14 atoms): from 10 s (30 k-points, light settings) to 14 s (24 k-points, spin-polarised) on 4 vCPUs (AMD EPYC), summing to 38 s.", "Our DFT code, r²SCAN+rVV10 single point, 27 runs (spin-polarised): from 6 s (14 atoms, 30 k-points, light settings) to 32 s (14 atoms, 96 k-points) on 16 vCPUs, summing to 4.9 min.", "Our DFT code, r²SCAN+rVV10 relaxation, 3 runs (14 atoms, spin-polarised): from 9 s (24 k-points, 5 steps) to 22 s (48 k-points, 7 steps) on 16 vCPUs (AMD EPYC), summing to 43 s.", "Our DFT code, r²SCAN+rVV10 single point with band energies, 3 runs (28 atoms, 48 k-points, spin-polarised): from 23 s (bands at 20 k-points) to 57 s (bands at 64 k-points) on 16 vCPUs (AMD EPYC), summing to 1.8 min.", "Together these used 2.0 vCPU-hours."]}}